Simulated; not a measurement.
{"material": "GaN with Zn on 16.7% of the cation sites and Ti on 16.7% of the cation sites, as a (0001) film at -2% biaxial strain", "series": ["GaN with 8 X on cation sites and 8 Ti on cation sites, in a cell of 48 formula units, as a film at -2% strain: the element X changes", "GaN with n Zn on cation sites and n Ti on cation sites, in a cell of 48 formula units, as a film at -2% strain: the number n changes", "GaN with 8 Zn on cation sites and 8 Ti on cation sites, in a cell of 48 formula units, as a film: the strain changes", "GaN with 8 Zn on cation sites and 8 X on cation sites, in a cell of 48 formula units, as a film at -2% strain: the element X changes"], "method": "Plane-wave PAW DFT in our DFT code, with static nuclei, in a neutral periodic cell of 48 formula units, Ga32Zn8Ti8N48. Structures were searched with the learned potential PET-MAD, which also proposed the steps, and relaxed on r²SCAN+rVV10's forces at the k-point (¼, ¼, ¼). Values in r²SCAN, PBEsol and LDA are each relaxed again in that functional, on its own lattice, and HSE06's are single points on the r²SCAN+rVV10 structures. Energies, gaps and charges are taken on four k-points that include Γ, after a search for lower electronic states, which also tries spin in the main method, and in the others if the gap is narrow. A gap is between the last filled and the first empty level there, a defect's included. The smooth cutoff is centred at 570 eV, or 510 eV in HSE06. The film is a bulk cell with no surfaces, whose plane is held at this strain from the same composition's stress-free wurtzite phase (positive is tensile). Its height is free. The cations are in one fixed quasi-random arrangement. Coordinations are Hoppe's effective ones, with their weighted bond lengths. The layered structure is the wurtzite's own cell, relaxed with each column's mean buckling held at zero, so it needn't be a minimum. Two cells' levels are lined up by the mean electrostatic potential at their N atoms. There is no vibrational, surface or interface energy.", "known_errors": ["The checks against measurements give mean differences, for r²SCAN+rVV10 unless another method is named. Our marks were set beforehand. A value's is in brackets, and changes between compositions or stresses have to be within 50% of their size, with 80% going the right way.", "The lattice constant a, against AlScN and GaScN films: 0.8% off on 13 values (mark 1%); the changes are 31% off; 9 of 9 go the right way. This met our marks.", "The ratio c/a, against AlScN, AlBN, GaScN and ZnMgO films: 0.9% off on 20 values (mark 1.5%); the changes are 33% off; 12 of 12 go the right way. This met our marks.", "The HSE06 gap, against AlScN, AlBN, AlYN and ZnMgO films: 12% off on 13 values (mark 10%); the changes are 39% off; 7 of 8 go the right way. This missed our marks.", "The dopant's share past which rock salt is lower than wurtzite, against where it first appears in films: 33% off on 4 values (mark 25%). This missed our marks. It's 49% against 35 to 40% in AlScN, 37% against 58% in ZnMgO, and 19% against 30% in AlCrN.", "Other dopants weren't checked, nor the effects of vacancies or strain.", "VASP's r²SCAN+rVV10 differs by 1% on 7 energies (of 339 meV per formula unit on average).", "In undoped crystals, on 33 energies (of 350 meV per formula unit on average), the differences from the RPA are 3% for r²SCAN+rVV10, 5% for r²SCAN, 9% for PBEsol, 6% for LDA and 4% for HSE06.", "A doped cell's stress-free phases are searched twice, the second time harder. So a lower form may remain.", "Another quasi-random arrangement of the dopants changed 36 energies between phases by 5% on average, and 27 meV per formula unit at most."], "energy_over_the_wurtzite_phase_meV_per_formula_unit": {"layered hexagonal (held flat)": {"r²SCAN+rVV10": 519.4, "r²SCAN": 507.8, "PBEsol": 489.4, "LDA": 515.4, "HSE06": 519.8, "methods_agree_on_the_sign": "yes"}}, "lowest_of_these": {"r²SCAN+rVV10": "wurtzite", "r²SCAN": "wurtzite", "PBEsol": "wurtzite", "LDA": "wurtzite", "HSE06": "wurtzite"}, "changes": {"from": "GaN with Zn on 16.7% of the cation sites and Ti on 16.7% of the cation sites, as a (0001) film at 0% biaxial strain", "the layered hexagonal (held flat) phase's energy over the wurtzite phase's, in meV per formula unit": {"r²SCAN+rVV10": 110.4, "r²SCAN": 100.1, "PBEsol": 104.3, "LDA": 113.2, "HSE06": 101.3, "methods_agree_on_the_sign": "yes"}, "the wurtzite phase's gap, in eV": {"r²SCAN+rVV10": -0.13, "r²SCAN": -0.13, "PBEsol": -0.13, "LDA": -0.14, "HSE06": -0.14, "methods_agree_on_the_sign": "yes"}, "the wurtzite phase's last filled and first empty levels, in eV": {"HSE06": [0.09, -0.06]}}, "phases": {"wurtzite": {"search": "PET-MAD relaxed 17 starts, of which 17 kept this phase, and r²SCAN+rVV10 refined 1.", "r²SCAN+rVV10": {"a_A": 3.145, "c_A": 5.255, "c_over_a": 1.671, "mean_u": 0.3721, "least_and_most_buckling_of_a_column_A": [0.61, 0.72], "volume_per_cation_site_A3": 22.51, "by_element": {"Ga": {"coordination": 3.9, "bond_A": 1.928, "bader_charge_e": 1.67}, "Zn": {"coordination": 3.9, "bond_A": 2.001, "bader_charge_e": 1.12}, "Ti": {"coordination": 3.9, "bond_A": 1.911, "bader_charge_e": 2.03}, "N": {"coordination": 3.9, "bond_A": 1.935, "bader_charge_e": -1.64}}, "mean_stress_in_the_plane_GPa": -7.9}, "r²SCAN": {"a_A": 3.152, "c_A": 5.265}, "PBEsol": {"a_A": 3.147, "c_A": 5.261}, "LDA": {"a_A": 3.117, "c_A": 5.215}, "gap_eV": {"r²SCAN+rVV10": 1.44, "r²SCAN": 1.46, "PBEsol": 1.2, "LDA": 1.14, "HSE06": 2.33}}, "layered hexagonal (held flat)": {"r²SCAN+rVV10": {"a_A": 3.145, "c_A": 5.192, "c_over_a": 1.651, "mean_u": 0.5, "least_and_most_buckling_of_a_column_A": [0.0, 0.0], "volume_per_cation_site_A3": 22.24, "by_element": {"Ga": {"coordination": 3.1, "bond_A": 1.828, "bader_charge_e": 1.68}, "Zn": {"coordination": 3.0, "bond_A": 1.882, "bader_charge_e": 1.11}, "Ti": {"coordination": 3.6, "bond_A": 1.881, "bader_charge_e": 2.04}, "N": {"coordination": 3.2, "bond_A": 1.847, "bader_charge_e": -1.64}}, "mean_stress_in_the_plane_GPa": -26.9}, "r²SCAN": {"a_A": 3.152, "c_A": 5.275}, "PBEsol": {"a_A": 3.147, "c_A": 5.225}, "LDA": {"a_A": 3.117, "c_A": 5.157}, "gap_eV": {"r²SCAN+rVV10": 1.54, "r²SCAN": 1.6, "PBEsol": 1.29, "LDA": 1.24, "HSE06": 2.4}, "last_filled_and_first_empty_levels'_shifts_from_the_wurtzite_phase_eV": {"HSE06": [0.02, 0.1]}}}, "r²SCAN+rVV10_structure_of_the_wurtzite_phase": {"cell_A": [[9.436, 0.0, 0.0], [0.0, 10.895, 0.0], [0.0, 0.0, 10.51]], "fractional_positions": {"Ga": "0.9960 0.9997 0.9985; 0.1672 0.2465 0.0023; 0.0041 0.1652 0.2510; 0.9986 0.0018 0.5034; 0.1691 0.2462 0.5044; 0.0016 0.1667 0.7499; 0.1673 0.4132 0.7464; 0.9973 0.6684 0.2544; 0.1665 0.9229 0.2509; 0.0011 0.4985 0.5064; 0.9961 0.6676 0.7453; 0.1681 0.9218 0.7481; 0.3305 0.1651 0.2516; 0.4991 0.4122 0.2518; 0.4991 0.2449 0.5039; 0.3328 0.5001 0.9983; 0.5031 0.7535 0.9900; 0.5007 0.9235 0.2529; 0.5061 0.7559 0.5037; 0.4985 0.9170 0.7499; 0.8333 0.2451 0.9962; 0.6655 0.1636 0.2524; 0.6654 0.0001 0.5015; 0.8341 0.2460 0.5028; 0.6636 0.1656 0.7457; 0.8303 0.4146 0.7461; 0.6638 0.4996 0.9942; 0.8316 0.9216 0.2530; 0.6682 0.4987 0.5043; 0.8329 0.7541 0.5034; 0.6654 0.6664 0.7496; 0.8325 0.9190 0.7527", "Zn": "0.1687 0.4130 0.2545; 0.3381 0.9989 0.0000; 0.3362 0.0022 0.5042; 0.3355 0.1644 0.7491; 0.5000 0.4141 0.7482; 0.3342 0.6691 0.7474; 0.6659 0.9977 0.9989; 0.8279 0.7551 0.9983", "Ti": "0.9995 0.4997 0.9967; 0.1643 0.7535 0.9959; 0.1678 0.7536 0.5008; 0.4989 0.2468 0.9972; 0.3343 0.6674 0.2438; 0.3340 0.4980 0.5018; 0.8367 0.4140 0.2496; 0.6686 0.6677 0.2485", "N": "0.9985 0.9997 0.1859; 0.1656 0.2468 0.1850; 0.0007 0.1668 0.4356; 0.1676 0.4188 0.4444; 0.9991 0.0017 0.6862; 0.1610 0.2512 0.6859; 0.0012 0.1674 0.9366; 0.1646 0.4173 0.9367; 0.9938 0.5038 0.1830; 0.1641 0.7497 0.1866; 0.0009 0.6656 0.4391; 0.1575 0.9112 0.4342; 0.9984 0.5000 0.6896; 0.1573 0.7538 0.6795; 0.0052 0.6607 0.9327; 0.1606 0.9122 0.9344; 0.3330 0.9985 0.1926; 0.5009 0.2493 0.1865; 0.3328 0.1726 0.4331; 0.5029 0.4170 0.4356; 0.3331 0.9935 0.6895; 0.5052 0.2480 0.6817; 0.3346 0.1732 0.9426; 0.4970 0.4159 0.9445; 0.3397 0.5048 0.1867; 0.5018 0.7496 0.1859; 0.3363 0.6675 0.4302; 0.5061 0.9139 0.4338; 0.3264 0.4987 0.6774; 0.5057 0.7501 0.6828; 0.3285 0.6678 0.9444; 0.5007 0.9120 0.9311; 0.6674 0.0010 0.1911; 0.8339 0.2512 0.1856; 0.6685 0.1675 0.4357; 0.8363 0.4158 0.4335; 0.6679 0.9994 0.6847; 0.8343 0.2494 0.6864; 0.6661 0.1739 0.9317; 0.8344 0.4164 0.9364; 0.6702 0.4984 0.1877; 0.8314 0.7506 0.1957; 0.6701 0.6647 0.4318; 0.8344 0.9177 0.4381; 0.6726 0.5030 0.6842; 0.8321 0.7515 0.6865; 0.6628 0.6613 0.9350; 0.8384 0.9195 0.9325"}}, "run_times": ["one phase's search with PET-MAD, and its r²SCAN+rVV10 relaxations in our DFT code, 2 runs (96 atoms): 137 to 184 s each on 8 vCPUs (AMD EPYC).", "one phase's r²SCAN+rVV10 relaxations in our DFT code as a clamped film, with starts and steps from PET-MAD (96 atoms): 134 s on 8 vCPUs (AMD EPYC).", "one route's r²SCAN+rVV10 relaxations and elastic bands in our DFT code, with starts and steps from PET-MAD (96 atoms): 1,360 s on 8 vCPUs (AMD EPYC 9755).", "r²SCAN+rVV10 single points in our DFT code, with a search for lower electronic states and Bader charges (96 atoms): 919 s on 8 vCPUs (AMD EPYC 9755).", "the phases, bands and saddle relaxed again in r²SCAN, in our DFT code, with steps from PET-MAD (96 atoms): 736 s on 8 vCPUs (AMD EPYC 9755).", "r²SCAN single points in our DFT code, with a search for lower electronic states (96 atoms): 421 s on 8 vCPUs (AMD EPYC 9755).", "the phases, bands and saddle relaxed again in PBEsol, in our DFT code, with steps from PET-MAD (96 atoms): 579 s on 8 vCPUs (AMD EPYC 9755).", "PBEsol single points in our DFT code, with a search for lower electronic states (96 atoms): 75 s on 8 vCPUs (AMD EPYC 9755).", "the phases, bands and saddle relaxed again in LDA, in our DFT code, with steps from PET-MAD (96 atoms): 580 s on 8 vCPUs (AMD EPYC 9755).", "LDA single points in our DFT code, with a search for lower electronic states (96 atoms): 84 s on 8 vCPUs (AMD EPYC 9755).", "HSE06 single points in our DFT code, with a search for lower electronic states (96 atoms): 34 s on one H100."]}